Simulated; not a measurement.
{"formula": "Ta2Rh2Au", "space_group": "P4/mbm", "property": "electric field gradients and quadrupole couplings", "method": {"name": "r²SCAN", "program": "dft", "known_error": "These runs use's own PAW data, which differ from the ground state's."}, "notes": ["The gradients are for atoms at rest. Vzz is the tensor's principal value of largest size. A coupling is the size of eQVzz/h, for the isotope's tabulated quadrupole moment Q (Stone, IAEA, INDC(NDS)-0833, 2021).", "Spin–orbit coupling is left out, which can move the gradients at and beside Ta and Au. In our tests it moved some heavy elements' by next to nothing, and Bi's in Bi₂Se₃ by over half."], "caution": "Some of these results are doubtful; see the notes after them.", "values": {"sites": {"Ta": {"Vzz_1e21_V_per_m2": 21.9, "asymmetry": 0.45, "isotope": "181Ta", "quadrupole_coupling_size_MHz": 1679, "highest_NQR_line_MHz": 352}, "Rh": {"Vzz_1e21_V_per_m2": 3.86, "asymmetry": 0.15}, "Au": {"Vzz_1e21_V_per_m2": 13.6, "asymmetry": 0.0, "Vzz_axis": "along c (towards a neighbouring Au)", "isotope": "197Au", "quadrupole_coupling_size_MHz": 180, "highest_NQR_line_MHz": 89.9}}}, "structure": {"cell": {"a": 7.471, "c": 2.948}, "sites": [["Ta", "4g", 0.1671, 0.6671, 0], ["Rh", "4h", 0.369, 0.869, 0.5], ["Au", "2b", 0, 0, 0.5]], "relaxed_in": "r²SCAN", "starting_structure": "a calculated one from the Alexandria database"}, "ground_state": {"method": "r²SCAN", "program": "dft", "energy_above_hull_meV_per_atom": 84, "magnetic_order": "none"}, "notes_on_the_results": {"notes": ["By Löwdin's projections in the DFT code, Au's d orbitals hold 9.60 electrons, and dxy + dx²−y² − (dxz + dyz)/2 − dz² is −0.05, with z along the axis of Vzz. These counts move charge from anions to cations, so they compare only between sites with like neighbours, and to about 0.03 electron. A positive imbalance makes Vzz more positive, but uneven p orbitals, which aren't counted, often outweigh it.", "The gradient at Au is less sure than the known error says. Those of linear gold(I) were 11 to 38% too small, and those of square-planar gold(III) up to 1.9 mm/s off, most of all where the measured one is near zero.", "At Ta and Rh, a coarser mesh of k-points may change the gradient by up to a quarter, or by 0.04 × 10²¹ V/m² where it is small."]}, "run_times": {"this_property": ["r²SCAN single point with electric field gradients (10 atoms, 2,430 k-points): 4.0 min on 4 vCPUs (Intel Xeon).", "r²SCAN single point with electric field gradients on a coarser k-mesh as a check (10 atoms, 1,080 k-points): 97 s on 4 vCPUs (Intel Xeon).", "r²SCAN single point (10 atoms, 550 k-points): 36 s on 4 vCPUs (Intel Xeon).", "Together these used 25 vCPU-minutes."]}}